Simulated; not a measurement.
{"formula": "CuB4O7", "space_group": "Cmcm", "property": "effective masses", "method": {"name": "r²SCAN without spin–orbit coupling or phonons, as the bare bands' conductivity masses, averaged over each edge's carriers at 300 K", "program": "The DFT code and BoltzTraP2 26.3.1"}, "notes": ["A carrier's mass is the harmonic mean over directions.", "The distance to the next band is the least at one k-point, among the states within 0.1 eV of the edge.", "The masses are averaged over magnetic domains.", "The moments are held in their order, which a real crystal may have lost at 300 K. Another order, even of nearly the same energy, can halve or double a heavy mass.", "Values are capped at 50 mₑ. A heavier mass is only rough, and the interpolation's noise can make it far too light.", "The remaining notes are on the crystal's structure and ground state.", "r²SCAN can choose the wrong magnetic order, or give one to a crystal that really has none."], "caution": "Some of these results are doubtful; see the notes after them.", "values": {"electron_mass_mₑ": 12, "electron_masses_by_direction_mₑ": {"along a": 8.8, "along c": 9.9, "along b": 24}, "electron_density_of_states_mass_mₑ": 9.0, "effective_density_of_conduction_states_at_300_K_per_cm3": 6.8e+20, "distance_to_the_next_conduction_band_of_its_spin_eV": 0.07, "hole_mass_mₑ": 8.6, "hole_masses_by_direction_mₑ": {"along b": 3.2, "along c": 40, "along a": "over 50"}, "hole_density_of_states_mass_mₑ": 10, "effective_density_of_valence_states_at_300_K_per_cm3": 8.4e+20, "distance_to_the_next_valence_band_of_its_spin_eV": 0.04}, "structure": {"cell": {"a": 10.8, "b": 6.475, "c": 5.108}, "sites": [["Cu", "4c", 0, 0.2209, 0.25], ["B", "8e", 0.2031, 0, 0], ["B", "8g", 0.1139, 0.6869, 0.25], ["O", "4c", 0, 0.576, 0.25], ["O", "8g", 0.2205, 0.5226, 0.25], ["O", "16h", 0.127, 0.1834, 0.5201]], "relaxed_in": "r²SCAN", "starting_structure": "a calculated one from the Materials Project"}, "ground_state": {"method": "r²SCAN", "program": "dft", "energy_above_hull_meV_per_atom": 25, "magnetic_order": "antiferromagnetic"}, "notes_on_the_results": {"notes": ["Holes: 3.19 mₑ along b, 39.7 along c and 91 along a, with a harmonic mean of 8.57. Their density-of-states mass, with all bands and valleys, is 10.4 mₑ. At the edge's own wavevector, the next band of its spin lies 0.09 eV lower. Among the states within 0.1 eV of the edge, that vertical distance falls to about 0.04 eV.", "The gap of these bands, 1.82 eV, is well under HSE06's, 4.34, but HSE06 can overstate the gaps of such compounds, so either may be the nearer.", "The magnetic cell is twice as large as the crystal's primitive cell. That folds the bands, so the next band can be the same one, brought from another wavevector.", "The remaining notes are on the crystal's structure and ground state.", "Without a U, the gap in r²SCAN of a compound with moments on an open d shell can be several times too narrow."], "on_the_method": {"known_error": "We have no test on magnets or on bands as narrow as its electrons' and holes', whose masses depend strongly on the functional, and whose real carriers often hop as small polarons."}}, "run_times": {"this_property": ["r²SCAN single point with band energies, 6 runs (48 atoms, 108 k-points, spin-polarised): from 29 s (bands at 24 k-points) to 4.1 min (bands at 283 k-points) on 16 vCPUs, summing to 14 min.", "BoltzTraP2, band interpolation and Boltzmann transport (48 atoms, 16 bands, 328 irreducible k-points): 8 s on 4 vCPUs (AMD EPYC).", "Together these used 3.7 vCPU-hours."]}}